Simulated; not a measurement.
{"formula": "Nb2Rh9Zn", "space_group": "P4/mmm", "property": "Bader charges", "method": {"name": "r²SCAN, with Bader's analysis of the density", "program": "our DFT code", "known_error": "In our tests on over 100 crystals, our DFT code's and VASP's mean charges of an element differed by 0.01 e in the median, and by about 0.3 e at most, in perchlorates, where our DFT code's match a calculation with all the electrons."}, "notes": ["Sites are numbered by element in the order of the structure's list, and are given only where an element's atoms differ by 0.05 e or more.", "A Bader charge is not an oxidation state: in a salt it's usually smaller, and in an alloy it also counts how the atoms share the space.", "Our own script averages the atoms' charges, and gives any maximum of the density on a bond between two like atoms of a non-metal or metalloid to those atoms.", "Electrons between the atoms, as in an electride, count as an atom's unless the density has a maximum there."], "structure": {"cell": {"a": 3.854, "c": 11.491}, "sites": [["Nb", "2g", 0, 0, 0.3276], ["Rh", "1c", 0.5, 0.5, 0], ["Rh", "2e", 0, 0.5, 0.5], ["Rh", "2h", 0.5, 0.5, 0.3336], ["Rh", "4i", 0, 0.5, 0.1661], ["Zn", "1a", 0, 0, 0]], "relaxed_in": "r²SCAN", "starting_structure": "a calculated one from the Alexandria database"}, "values": {"mean_charges_e": {"Nb": 1.52, "Rh": -0.39, "Zn": 0.49}, "charges_of_unlike_sites_e": {"Rh1": -0.22, "Rh2": -0.47, "Rh3": -0.46, "Rh4": -0.36}, "mean_basin_volumes_Å3": {"Nb": 11.7, "Rh": 15.2, "Zn": 10.7}}, "ground_state": {"method": "r²SCAN", "program": "our DFT code", "energy_above_hull_meV_per_atom": 19, "magnetic_order": "none"}, "run_times": {"this_property": ["Our DFT code, r²SCAN single point with Bader charges (12 atoms, 486 k-points): 60 s on 4 vCPUs (Intel Xeon)."]}}